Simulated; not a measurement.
{"formula": "SiO2", "space_group": "P6_222", "property": "large polarons", "method": {"name": "r²SCAN, by Fröhlich's model and Feynman's solution of it, from the band masses, the Born charges and the vibrations at Γ", "program": "dft", "known_error": "In our tests on six simple semiconductors and halides, the electrons' coupling lay within 20% of the value that follows from measurements in five (listed by Devreese, arXiv:cond-mat/0004497) and was half of it in CuCl (whose measured phonon we took from memory), and holes, edges of d or f bands and compounds of Pb, Bi or Po weren't tested."}, "notes": ["Masses are in electron masses, at the polar phonons' energy from each band edge, and α is the Fröhlich coupling. The model leaves out short-range forces, which can trap a carrier whatever its α.", "Here k is in the reciprocal vectors of the cell that is given.", "The remaining notes are on the crystal's structure and ground state.", "A real form can lie above another if it is made at high pressure or temperature. DFT can also misrank two forms, as r²SCAN puts rutile above anatase, and hcp Co above bcc.", "The gap in r²SCAN is typically 20 to 30% too narrow, by our tests."], "caution": "Some of these results are doubtful; see the notes after them.", "structure": {"cell": {"a": 5.06, "c": 5.54}, "sites": [["Si", "3c", 0.5, 0, 0], ["O", "6j", 0.2083, 0.4166, 0.5]], "relaxed_in": "r²SCAN", "starting_structure": "a measured one from the Crystallography Open Database"}, "values": {"electron_frohlich_coupling": null, "electron_polaron_binding_meV": null, "electron_polaron_mass_m_e": null, "hole_frohlich_coupling": null, "hole_polaron_binding_meV": null, "hole_polaron_mass_m_e": null, "mean_longitudinal_polar_phonon_meV": null}, "ground_state": {"method": "r²SCAN", "program": "dft", "energy_above_hull_meV_per_atom": 10, "magnetic_order": "none"}, "notes_on_the_results": {"notes": ["A vibration at Γ is imaginary, at 73i cm⁻¹, so the crystal would distort. That vibration's kinetic energy is 90% O.", "ε∞ is 2.27. What follows is for the undistorted crystal, and leaves out any vibration that stays imaginary with the long wave's own field. By the others, 1/ε∞ − 1/ε₀, as a mean over directions, is 0.209. The longitudinal polar modes that screen most lie between 60 and 157 meV. Of all this, only ε∞ counts as a value.", "Electrons, at Γ: the conductivity mass is 0.53, and α uses ⟨√m⟩² = 0.53. Summed over the polar modes, α is 1.83, and with a mean phonon of 101 meV the length √(ħ/2mω) is 8.4 Å. The polaron is bound by 189 meV, and its mass is 0.75. None of these numbers for the electrons counts as a value, since the crystal would distort.", "Holes, at a point near k = (0, 0, 0.43): the conductivity mass is 4.5, and α uses ⟨√m⟩² = 4.7, over 2 bands. Summed over the polar modes, α is 5.43, and with a mean phonon of 101 meV the length √(ħ/2mω) is 2.8 Å. The polaron is bound by 595 meV, and its mass is 37. With the band's anisotropy, the coupling is taken to add to the polaron's mass as α = 6.28 would in a round band. The bands' mixing, which is left out, would make the polaron heavier. By direction and band, the masses run from about 1.6 to 17 or more, so one mass stands for them only roughly. The polaron's binding and mass are unsure, and α is rough, since the length is too short for a model that treats the crystal as a continuum. None of these numbers for the holes counts as a value, since the crystal would distort, and since in r²SCAN another valley, or a flat stretch of the band, lies within 0.05 eV of their edge, and the model leaves that out.", "The remaining notes are on the crystal's structure and ground state.", "The crystal lies 10 meV per atom above another structure of this formula, a measured one (COD 9005017) in space group P3_221."]}, "run_times": {"this_property": ["r²SCAN DFPT Γ-point phonons, permittivity and Born charges with their ground state (9 atoms, 100 k-points): 1.9 min on 4 vCPUs (AMD EPYC).", "r²SCAN single point with band energies, 4 runs (9 atoms, 100 k-points): from 3 s (bands at 5 k-points) to 6 s (bands at 42 k-points) on 4 vCPUs (AMD EPYC), summing to 19 s.", "Together these used 8.7 vCPU-minutes."]}}